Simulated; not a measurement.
{"formula": "BaBiNbO6", "space_group": "P-31c", "property": "pair of antisites", "of": {"defect": "Bi and Nb on each other's sites", "charge": 0}, "method": {"name": "r²SCAN supercell, relaxed in a fixed cell", "program": "dft", "known_error": "It wasn't checked against measurement; in our tests larger cells changed it by up to 0.52 eV, and may change it by more where the two atoms aren't neighbours or leave their sites."}, "notes": ["Two nearby atoms of unlike elements, from among Ba, Bi and Nb, were exchanged in a supercell of 72 atoms that repeats every 11.0 Å, and all atoms were relaxed in the fixed cell.", "Only the neutral defect was calculated, though in a crystal with a gap a charged one may cost less.", "The values leave out spin–orbit coupling.", "The remaining notes are on the crystal's structure and ground state.", "The gap in r²SCAN is typically 20 to 30% too narrow, by our tests."], "caution": "Some of these results are doubtful; see the notes after them.", "values": {"energy_to_exchange_two_nearby_atoms_eV": -0.49}, "structure": {"cell": {"a": 5.521, "c": 11.337}, "sites": [["Ba", "2b", 0, 0, 0], ["Bi", "2c", "1/3", "2/3", 0.25], ["Nb", "2d", "2/3", "1/3", 0.25], ["O", "12i", 0.0138, 0.3982, 0.6489]], "relaxed_in": "r²SCAN", "starting_structure": "a calculated one from the Alexandria database"}, "ground_state": {"method": "r²SCAN", "program": "dft", "energy_above_hull_meV_per_atom": 62, "magnetic_order": "none"}, "notes_on_the_results": {"notes": ["The cheapest pair is Bi–Nb (3.19 Å), whose exchange takes −0.49 eV. Since that is below zero, the crystal is lower with some atoms exchanged than in this order.", "The mean distance to the atoms that were nearest to each site goes from 2.10 to 2.00 Å with Nb on Bi's site (6 O) and from 2.00 to 2.11 Å with Bi on Nb's site (6 O).", "The crystal's gap in r²SCAN is 1.96 eV, and the swap leaves no level deep in it, and no free electrons or holes.", "The swap is set against the supercell relaxed without it, which lies 0.12 eV under the undistorted crystal. A learned potential (PET-OMat) finds the crystal itself ready to distort, as DFT does, so DFT started from the undistorted crystal. Other minima weren't looked for, and one may be lower. Also relaxed: Ba–Bi (4.27 Å), 3.33 eV higher; Ba–Nb (4.27 Å), 5.93 eV higher."]}, "run_times": {"this_property": ["The learned potential PET-OMat, relaxations of a supercell with an antisite pair (72 atoms, 3 defect positions): 64 s on 16 vCPUs (Intel Xeon).", "r²SCAN relaxation in a fixed cell, 4 runs (72 atoms, 2×2×2 k-mesh): from 33 s (10 steps) to 2.7 min (26 steps) on 16 vCPUs, summing to 6.2 min.", "r²SCAN single point, 8 runs (72 atoms): from 25 s (2×2×2 k-mesh, spin-polarised) to 48 s (3×3×3 k-mesh) on 16 vCPUs (AMD EPYC), summing to 5.0 min.", "r²SCAN single point, 2 runs (18 atoms): 8 s (32 k-points) and 13 s (108 k-points) on 4 vCPUs (AMD EPYC).", "Together these used 3.3 vCPU-hours.", "Its runs, timed or not, include those on the perfect crystal."]}}